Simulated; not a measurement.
{"formula": "Pb2B2O5", "space_group": "P1", "property": "electronic permittivity and Born charges", "method": {"name": "HSE06 perturbation theory, with the ions held, on the structure from r²SCAN", "program": "dft", "known_error": "In our tests of HSE06 on 19 crystals without moments, the electronic permittivity was typically 2% from the measured one, and at worst 35% too low."}, "notes": ["The indices and the reflectance, at normal incidence, hold well below the gap and above the vibrations, and the polarisability is by Clausius and Mossotti's relation. A single permittivity is a mean over directions, and the single index and the reflectance follow from the mean electronic permittivity. The principal indices are listed lowest first, and the birefringence is their spread.", "Tensors have x along a and y in the plane of a and b, and a Born tensor is that of the atom at its site's listed position, with a row for each direction of the field. An element's sites are numbered in the structure's order.", "The structure's stability wasn't tested in HSE06.", "The values leave out spin–orbit coupling.", "The remaining notes are on the crystal's structure and ground state.", "The gap in r²SCAN is typically 20 to 30% too narrow, by our tests.", "With spin–orbit coupling a gap in r²SCAN is usually too narrow, so it needn't be nearer the real one than the gap without."], "caution": "Some of these results are doubtful; see the notes after them.", "values": {"electronic_permittivity": 3.99, "refractive_index": 2.0, "principal_refractive_indices": [1.955, 2.003, 2.033], "birefringence": 0.078, "reflectance_below_the_gap": 0.111, "electronic_polarisability_Å3_per_formula_unit": 14.5, "electronic_permittivity_tensor": [[3.86, -0.04, 0.09], [-0.04, 4.04, -0.04], [0.09, -0.04, 4.07]], "born_charges_e": [{"site": "Pb1", "mean": 2.81, "tensor": [[2.63, 0.23, 0.44], [0.5, 3.08, 0.43], [0.45, 0.18, 2.71]]}, {"site": "Pb2", "mean": 2.91, "tensor": [[2.56, -0.08, -0.12], [-0.16, 2.73, -0.25], [-0.17, -0.32, 3.43]]}, {"site": "Pb3", "mean": 3.11, "tensor": [[3.43, 0.37, 0.11], [0.43, 2.8, 0.03], [0.09, -0.01, 3.12]]}, {"site": "Pb4", "mean": 3.12, "tensor": [[2.99, -0.12, 0.07], [-0.21, 3.04, -0.02], [0.14, 0.05, 3.34]]}, {"site": "Pb5", "mean": 2.88, "tensor": [[2.63, -0.25, 0.01], [-0.26, 2.88, -0.14], [-0.03, -0.37, 3.13]]}, {"site": "Pb6", "mean": 2.81, "tensor": [[2.79, -0.14, -0.03], [-0.45, 2.72, 0.23], [-0.12, 0.28, 2.92]]}, {"site": "B1", "mean": 2.41, "tensor": [[0.91, -0.62, 0.71], [-0.74, 3.85, 0.11], [0.83, 0.48, 2.48]]}, {"site": "B2", "mean": 2.48, "tensor": [[2.82, 0.33, 0.17], [0.34, 2.19, -0.36], [-0.14, 0.13, 2.42]]}, {"site": "B3", "mean": 2.61, "tensor": [[3.0, -0.1, -0.3], [0.12, 2.05, 0.27], [0.08, -0.05, 2.78]]}, {"site": "B4", "mean": 2.36, "tensor": [[0.97, 0.57, 0.36], [0.82, 3.74, -0.28], [0.4, -0.29, 2.36]]}, {"site": "B5", "mean": 2.57, "tensor": [[2.51, -0.34, -0.07], [-0.29, 2.62, 0.56], [-0.53, 0.19, 2.6]]}, {"site": "B6", "mean": 2.62, "tensor": [[3.02, -0.3, 0.08], [-0.07, 2.26, 0.01], [0.43, 0.14, 2.57]]}, {"site": "O1", "mean": -2.3, "tensor": [[-2.19, -0.24, 0.38], [-0.05, -2.81, -0.41], [0.37, -0.55, -1.89]]}, {"site": "O2", "mean": -2.25, "tensor": [[-2.0, -0.55, -0.25], [-0.57, -1.79, 0.26], [-0.26, 0.3, -2.97]]}, {"site": "O3", "mean": -2.02, "tensor": [[-1.25, 0.13, -0.12], [0.06, -2.62, -0.68], [-0.2, -0.68, -2.19]]}, {"site": "O4", "mean": -2.03, "tensor": [[-1.46, 0.4, -0.32], [0.32, -2.38, 0.59], [-0.42, 0.39, -2.25]]}, {"site": "O5", "mean": -2.15, "tensor": [[-2.18, 0.54, -0.11], [0.42, -1.92, -0.39], [-0.24, -0.29, -2.34]]}, {"site": "O6", "mean": -2.16, "tensor": [[-2.27, 0.79, 0.14], [0.65, -1.99, 0.29], [0.3, 0.16, -2.23]]}, {"site": "O7", "mean": -2.09, "tensor": [[-2.41, 0.71, -0.4], [0.53, -2.08, -0.45], [-0.41, -0.47, -1.78]]}, {"site": "O8", "mean": -2.0, "tensor": [[-1.24, -0.15, 0.04], [-0.22, -2.15, 0.59], [0.18, 0.61, -2.6]]}, {"site": "O9", "mean": -2.26, "tensor": [[-1.96, 0.05, -0.45], [-0.1, -2.96, 0.34], [-0.32, 0.31, -1.87]]}, {"site": "O10", "mean": -2.06, "tensor": [[-1.45, -0.67, -0.53], [-0.81, -2.69, -0.49], [-0.61, -0.4, -2.03]]}, {"site": "O11", "mean": -1.99, "tensor": [[-1.85, -0.5, 0], [-0.57, -1.6, 0], [0.05, 0.1, -2.53]]}, {"site": "O12", "mean": -2.32, "tensor": [[-2.68, -0.39, 0.1], [-0.34, -2.09, 0.07], [0.05, 0.19, -2.21]]}, {"site": "O13", "mean": -2.2, "tensor": [[-2.66, 0.07, 0], [0.13, -1.79, -0.63], [0.14, -0.51, -2.15]]}, {"site": "O14", "mean": -2.57, "tensor": [[-2.8, -0.13, 0.16], [-0.06, -1.99, 0.09], [-0.08, 0.37, -2.92]]}, {"site": "O15", "mean": -2.29, "tensor": [[-1.87, 0.42, -0.06], [0.56, -3.1, 0.23], [0, 0.07, -1.9]]}]}, "structure": {"cell": {"a": 6.999, "b": 7.243, "c": 7.843, "alpha": 76.39, "beta": 76.63, "gamma": 73.66}, "sites": [["Pb", "1a", 0, 0, 0], ["Pb", "1a", 0.0168, 0.0841, 0.4871], ["Pb", "1a", 0.1926, 0.5564, 0.328], ["Pb", "1a", 0.566, 0.9541, 0.8559], ["Pb", "1a", 0.6642, 0.4707, 0.6621], ["Pb", "1a", 0.7514, 0.4872, 0.1711], ["B", "1a", 0.0431, 0.6396, 0.7983], ["B", "1a", 0.1895, 0.3099, 0.6991], ["B", "1a", 0.2023, 0.3453, 0.0069], ["B", "1a", 0.4906, 0.8596, 0.3942], ["B", "1a", 0.5234, 0.1634, 0.1583], ["B", "1a", 0.53, 0.1572, 0.4825], ["O", "1a", 0.0334, 0.2586, 0.0983], ["O", "1a", 0.0455, 0.1889, 0.7305], ["O", "1a", 0.0782, 0.5215, 0.6735], ["O", "1a", 0.117, 0.562, 0.9557], ["O", "1a", 0.305, 0.266, 0.8427], ["O", "1a", 0.3255, 0.2877, 0.5236], ["O", "1a", 0.3445, 0.3235, 0.1262], ["O", "1a", 0.4699, 0.9702, 0.2272], ["O", "1a", 0.4866, 0.6675, 0.4335], ["O", "1a", 0.5153, 0.9504, 0.5223], ["O", "1a", 0.614, 0.2102, 0.2933], ["O", "1a", 0.6627, 0.1712, 0.5965], ["O", "1a", 0.6709, 0.1463, 0.9938], ["O", "1a", 0.9023, 0.4318, 0.407], ["O", "1a", 0.9314, 0.8271, 0.7695]], "relaxed_in": "r²SCAN", "starting_structure": "a calculated one from the Materials Project"}, "ground_state": {"method": "r²SCAN", "program": "dft", "energy_above_hull_meV_per_atom": 0, "magnetic_order": "none"}, "notes_on_the_results": {"notes": ["Those differ slightly, which adds to the error of any difference between the runs, and can by itself fail a check.", "The field's k-mesh was a little too coarse. So HSE06's response is corrected by two thirds of the change that r²SCAN shows from that mesh to a converged one, since HSE06's electronic permittivity changed by about that share in our tests. Uncorrected, the mean electronic permittivity is 3.92."]}, "run_times": {"this_property": ["HSE06 single point (27 atoms, 8 k-points): 15 s on 16 vCPUs (AMD EPYC).", "HSE06 DFPT permittivity and Born charges with their ground state (27 atoms, 8 k-points): 7.0 min on 16 vCPUs (AMD EPYC).", "r²SCAN DFPT permittivity and Born charges with their ground state (27 atoms, 8 k-points): 67 s on 16 vCPUs (AMD EPYC).", "r²SCAN DFPT permittivity and Born charges with their ground state (27 atoms, 36 k-points, further k-points of its own for the field's response): 22 s on 16 vCPUs (AMD EPYC).", "Together these used 2.3 vCPU-hours."]}}